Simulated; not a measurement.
{"formula": "NpAm(PO4)2", "space_group": "P-1", "property": "relaxed structure and formation energy", "method": {"name": "r²SCAN", "program": "dft", "known_error": "On compounds of Pa to Cm in our tests, with or without rVV10, it missed over 50 measured formation enthalpies by 0.07 to 0.08 eV per atom and 147 volumes by 2.2% on average."}, "notes": ["DFT took every step of the relaxation. No distortion of lower symmetry was looked for, except any that an order of spins or orbitals brings, so the crystal may be unstable against one.", "The values with spin–orbit coupling rest on a further run, with no atom moved and the spins started along c. All the others leave it out. With Pa to Cm we haven't tested the coupling's effect on the formation energy against measurement, and it can differ much between functionals and between programs.", "The hull is built from a list of measured and predicted phases of these elements, in the same method. Most of those were relaxed by a learned potential and then loosely by DFT, which in a few left the potential's cell as it was.", "In our tests the cohesive energies of Th to Cm missed by up to 1 eV per atom.", "The density takes Am's mass number as 243.", "The states at the Fermi level are averaged over about 0.1 eV.", "A label such as P1 counts that element's sites, in the structure's order.", "Rough estimates, from structures that learned potentials relaxed, put some other structures of this formula higher, and DFT didn't calculate them.", "Nearly all the compounds of Am from which the hull is built are copies of like elements' compounds, so a missing competing phase is likelier than usual.", "A partly filled 5f shell has several states in r²SCAN, and a calculation can end in one that is up to 0.1 eV per atom above the lowest, with another gap and another ranking of the magnetic orders. In our tests against measurement, r²SCAN bound trivalent americium too weakly, by about 0.8 eV for each Am atom, and tetravalent by 0.4. So it can make americium divalent where it really isn't.", "The moments on neptunium and americium are the spins alone, without the orbital moment, which opposes the spin and is usually as large or larger. The real moments on neptunium and americium, and their order, may be quite different, or they may vanish.", "r²SCAN can give a metal moments that are too large, or that the real one lacks, and can choose the wrong order."], "caution": "Some of these results are doubtful; see the notes after them.", "values": {"formation_energy_eV_per_atom": -3.061, "energy_above_hull_meV_per_atom": 0, "cohesive_energy_eV_per_atom": 6.07, "band_gap_eV": 0.0, "states_at_fermi_level_per_eV_per_atom": 0.6, "unenhanced_sommerfeld_coefficient_mJ_per_K2_per_mol_of_atoms": 1.42, "density_g_per_cm3": 7.5, "volume_Å3_per_atom": 12.36, "magnetic_order": "ferromagnetic", "kind_of_order_is_decided_in_this_method": false, "net_moment_μB_per_formula_unit": 10.0, "formation_energy_with_spin_orbit_eV_per_atom": -3.05, "band_gap_with_spin_orbit_eV": 0.0, "states_at_fermi_level_with_spin_orbit_per_eV_per_atom": 0.65, "dimensions_of_bonding": 3, "is_polar": false, "nearest_neighbours_Å": {"P–O": 1.53, "Np–O": 2.42, "Am–O": 2.43}, "neighbours": {"Np": "9 O at 2.42 to 2.73 Å [1 more O at 3.12 Å]", "Am": "9 O at 2.43 to 2.83 Å [1 more O at 3.22 Å]", "P1 and P2": "4 O at 1.53 to 1.55 Å", "O1": "1 P at 1.55 Å, 2 Np at 2.55 and 2.62 Å and 1 Am at 2.83 Å", "O2, O4, O5 and O7": "1 P at 1.53 to 1.54 Å, 1 Np at 2.42 to 2.52 Å and 1 Am at 2.43 to 2.52 Å", "O3": "1 P at 1.54 Å and 2 Np at 2.47 and 2.58 Å", "O6": "1 P at 1.54 Å and 2 Am at 2.50 and 2.54 Å", "O8": "1 P at 1.55 Å, 2 Am at 2.59 and 2.62 Å and 1 Np at 2.73 Å"}, "shortest_distances_of_other_pairs_Å": {"Am–P": 3.15}, "lowest_mixture_of_other_formulas": [{"formula": "AmPO4", "space_group": "P2_1/c", "share_of_atoms": 0.5, "formation_energy_eV_per_atom": -2.998, "structure_is_by_analogy": true}, {"formula": "NpPO4", "space_group": "P2_1/c", "share_of_atoms": 0.5, "formation_energy_eV_per_atom": -3.11, "structure_is_by_analogy": true}], "energy_above_that_mixture_meV_per_atom": -7}, "structure": {"cell": {"a": 6.437, "b": 6.76, "c": 7.011, "alpha": 89.82, "beta": 89.8, "gamma": 76.46}, "sites": [["Np", "2i", 0.1021, 0.2197, 0.3355], ["Am", "2i", 0.4051, 0.2811, 0.8391], ["P", "2i", 0.1123, 0.6952, 0.1664], ["P", "2i", 0.3865, 0.8035, 0.6616], ["O", "2i", -0.0011, 0.3811, 0.6615], ["O", "2i", 0.0581, 0.2519, 0.9909], ["O", "2i", 0.1936, 0.9732, 0.6006], ["O", "2i", 0.2089, 0.8763, 0.2132], ["O", "2i", 0.2834, 0.6288, 0.7176], ["O", "2i", 0.306, 0.525, 0.1099], ["O", "2i", 0.4414, 0.2575, 0.4937], ["O", "2i", 0.502, 0.8831, 0.8285]], "relaxed_in": "r²SCAN", "before_relaxation": {"source": "a guess, made by putting other elements into another crystal's structure, with its cell estimated from like compounds, by learned potentials and a fit to DFT's volumes", "space_group": "P-1", "cell": {"a": 6.391, "b": 6.729, "c": 6.959, "alpha": 89.27, "beta": 89.74, "gamma": 76.23}, "sites": [["Np", "2i", 0.1037, 0.2211, 0.3364], ["Am", "2i", 0.4071, 0.2835, 0.8462], ["P", "2i", 0.1085, 0.6983, 0.164], ["P", "2i", 0.3859, 0.8057, 0.659], ["O", "2i", 0.0024, 0.3798, 0.6608], ["O", "2i", 0.061, 0.2548, 0.9957], ["O", "2i", 0.1885, 0.9717, 0.5921], ["O", "2i", 0.1977, 0.8841, 0.207], ["O", "2i", 0.2793, 0.6322, 0.7168], ["O", "2i", 0.3043, 0.5261, 0.1135], ["O", "2i", 0.4389, 0.2551, 0.4942], ["O", "2i", 0.4995, 0.8868, 0.8251]]}}, "notes_on_the_results": {"notes": ["Through its 9 O, Np shares edges with 2 Np, 4 Am and 2 P, and corners with 5 P. Through its 9 O, Am shares edges with 4 Np, 2 Am and 2 P, and corners with 5 P. Through its 4 O, P1 shares edges with 2 Am, and corners with 4 Np and 1 Am. Through its 4 O, P2 shares edges with 2 Np, and corners with 1 Np and 4 Am.", "The formation energy is relative to α-Np, distorted double hcp Am (antiferromagnetic in r²SCAN, unlike the real metal), black P (measured enthalpies usually start from red P or else from white P, which lies higher) and O₂ molecules.", "The relaxed crystal is itself among the listed phases, one built by analogy with a form of CaNpP₂O₈.", "Neptunium and americium have no stable isotopes, so this crystal is radioactive.", "The magnetic order is undecided, since the lowest states are too close to rank with confidence.", "Any gap is under 0.05 eV. Its Fermi level lies about 0.1 eV below a gap of about 1.7 eV, with 2 holes between them for every 24 atoms. r²SCAN puts the filled 5f levels of neptunium and americium too high and the empty ones too low, which can close a gap, and then makes its magnetic order unreliable. Such salts are usually insulators, so the real crystal may well have a gap."]}, "run_times": {"relaxation_and_ground_state": ["r²SCAN single point, 36 runs (spin-polarised): from 72 s (24 atoms, 60 k-points, light settings) to 24 min (48 atoms, 32 k-points, light settings) on 16 vCPUs, summing to 3.8 h.", "r²SCAN single point, 4 runs (spin-polarised): from 15 min (24 atoms, 300 k-points) to 38 min (24 atoms, 324 k-points) on 32 vCPUs (Intel Xeon), summing to 1.9 h.", "r²SCAN relaxation, with its SCF unconverged, 2 runs (24 atoms, spin-polarised): 5.8 min (144 k-points) and 19 min (324 k-points) on 16 vCPUs (Intel Xeon).", "r²SCAN relaxation, 2 runs (24 atoms, spin-polarised): 20 min (144 k-points, 9 steps) and 61 min (324 k-points, 6 steps) on 32 vCPUs.", "r²SCAN single point, with its SCF unconverged, 3 runs (spin-polarised): from 14 min to 21 min (both of those: 24 atoms, 324 k-points) on 16 vCPUs (Intel Xeon), summing to 51 min.", "r²SCAN single point with band energies, with its SCF unconverged, 2 runs (24 atoms, 324 k-points, spin-polarised): 16 min (bands at 22 k-points) and 18 min (bands at 387 k-points) on 16 vCPUs (Intel Xeon).", "r²SCAN single point with band energies, 2 runs (24 atoms, 324 k-points, spin-polarised): 22 min (bands at 22 k-points) and 28 min (bands at 387 k-points) on 32 vCPUs (Intel Xeon).", "r²SCAN single point with density of states (24 atoms, 60 k-points, 480-point k-mesh for the density of states, spin-polarised): 7.3 min on 16 vCPUs (Intel Xeon).", "r²SCAN+SOC single point with density of states (24 atoms, 60 k-points, 480-point k-mesh for the density of states): 24 min on 16 vCPUs (Intel Xeon).", "Together these used 229 vCPU-hours."]}}